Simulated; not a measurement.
{"formula": "CoPO4", "space_group": "Pnma", "property": "lattice thermal conductivity", "of": {"temperature_K": 300}, "method": {"name": "the phonons' Boltzmann equation with three-phonon, four-phonon and isotope scattering but none by spins, and wave-like tunnelling between branches, on forces from r²SCAN+U", "program": "The DFT code, phono3py 4.13 and FourPhonon 1.3, with our own scripts for the force constants", "known_error": "In our test of r²SCAN near 300 K on 44 crystals that are bonded in three dimensions, it lay typically 13% above single crystals' measured values and 50% above polycrystals', and one in ten was off by a factor of 2. None of those was a metal or a magnet, or held hydrogen."}, "notes": ["The crystal is taken as perfectly ordered, and any mixing of its elements on one kind of site, as in a solid solution, would usually lower the conductivity, and greatly if their masses differ widely.", "The conductivity is a mean over directions, for the perfect lattice as it is at 0 K, whether or not that survives to this temperature.", "The force constants were fitted to the forces in 58 randomly displaced supercells, with Born charges found by perturbation theory with PBEsol+U, on the crystal as relaxed in that, with a U of 3.32 eV on Co.", "The forces are those of the antiferromagnetic state that was calculated, at 0 K. Heat that the spins carry is left out, and so is their scattering of phonons. That scattering would lower the lattice's part, above all where the spins are disordered. In our test at 300 K, MnF₂, MnO and MnTe, and NiO and Fe₂O₃ with a U, came out at 0.7 to 1.4 times their measured conductivities, but Cr₂O₃ at 3.4 times.", "The strongest bonds set the cubic forces' share, which says little of a loosely held atom.", "The carriers' medians are weighted by the heat that each mode carries, and that of the free path needn't be the product of the other two. These medians follow whichever modes still carry the heat, so more scattering can raise them.", "Branches are counted from the lowest at each wavevector.", "The phonons' mesh has 315 wavevectors, and a listed mode's share of the heat is that of all its equivalent wavevectors together. The modes nearest Γ also stand for the longer waves that the mesh misses, so their shares, and those of the lowest frequencies, depend on the mesh.", "Tunnelling between branches is in the conductivity, and is left out of the shares of the heat and of the medians.", "The grains' walls are taken to scatter every phonon. The values by axis within one grain have the bulk crystal's tunnelling.", "An element's sites are numbered in the order in which the structure lists them.", "The heat capacity and the diffusivity too are the vibrations' alone.", "Wavevectors q are in the reciprocal axes of the conventional cell.", "The remaining notes are on the crystal's structure and ground state.", "In our tests on oxides, the gap in r²SCAN with a U missed measured ones by 0.5 eV on average, and was about as often too wide as too narrow.", "r²SCAN+U can choose the wrong magnetic order, or give one to a crystal that really has none."], "values": {"conductivity_W_per_m_K": 6.8, "conductivity_by_axis_W_per_m_K": {"a": 6.8, "b": 6.2, "c": 7.2}, "isotopically_pure_conductivity_W_per_m_K": 6.8, "conductivity_in_100_nm_grains_W_per_m_K": 4.6, "conductivity_by_axis_within_one_100_nm_grain_W_per_m_K": {"a": 4.5, "b": 4.5, "c": 4.7}, "frequency_below_which_heat_is_carried_in_100_nm_grains_cm-1": {"50%": 92, "90%": 209}, "percent_of_heat_by_the_lowest_three_branches_in_100_nm_grains": 64, "lattice_thermal_diffusivity_mm2_per_s": 2.7, "isochoric_heat_capacity_MJ_per_m3_K": 2.46, "heat_carriers": {"median_free_path_nm": 32, "median_speed_km_per_s": 3.5, "median_lifetime_ps": 9.0, "percent_of_heat_capacity_that_carries_half_the_heat": 0.99}, "frequency_below_which_heat_is_carried_cm-1": {"50%": 71, "90%": 169}, "percent_of_heat_by_frequency_cm-1": {"0 to 50": 32, "50 to 75": 22, "75 to 100": 16, "100 to 125": 12, "125 to 150": 6, "150 to 175": 3, "175 to 200": 2, "200 to 225": 2, "225 to 250": 1, "over 250": 5}, "percent_of_heat_by_branch": {"1": 23, "2": 28, "3": 24, "4": 5, "5": 6, "6": 2, "7 to 72": 13}, "modes_that_carry_the_most_heat": [{"branch": 2, "at": "q = (1/5, 0, 1/9)", "equivalent_wavevectors": 4, "frequency_cm-1": 38, "speed_km_per_s": 3.6, "lifetime_ps": 71, "percent_of_heat": 4.2}, {"branch": 3, "at": "q = (0, 0, 1/9)", "equivalent_wavevectors": 2, "frequency_cm-1": 48, "speed_km_per_s": 6.0, "lifetime_ps": 40, "percent_of_heat": 4.0}, {"branch": 2, "at": "q = (0, 1/7, 0)", "equivalent_wavevectors": 2, "frequency_cm-1": 30, "speed_km_per_s": 3.7, "lifetime_ps": 84, "percent_of_heat": 3.5}, {"branch": 3, "at": "q = (1/5, 0, 0)", "equivalent_wavevectors": 2, "frequency_cm-1": 46, "speed_km_per_s": 5.2, "lifetime_ps": 43, "percent_of_heat": 2.9}, {"branch": 3, "at": "q = (1/5, 0, 1/9)", "equivalent_wavevectors": 4, "frequency_cm-1": 64, "speed_km_per_s": 5.3, "lifetime_ps": 18, "percent_of_heat": 2.4}, {"branch": 2, "at": "q = (1/5, 0, 0)", "equivalent_wavevectors": 2, "frequency_cm-1": 26, "speed_km_per_s": 3.6, "lifetime_ps": 73, "percent_of_heat": 2.4}, {"branch": 1, "at": "q = (1/5, 1/7, 1/9)", "equivalent_wavevectors": 8, "frequency_cm-1": 48, "speed_km_per_s": 3.4, "lifetime_ps": 21, "percent_of_heat": 2.1}, {"branch": 3, "at": "q = (1/5, 1/7, 1/9)", "equivalent_wavevectors": 8, "frequency_cm-1": 72, "speed_km_per_s": 4.7, "lifetime_ps": 10, "percent_of_heat": 2.0}], "heat_capacity_weighted_anharmonic_linewidth_percent_of_frequency": 2.0, "cubic_forces_at_classical_thermal_displacements_percent_of_harmonic": 13, "four_phonon_percent_of_heat_carrying_phonons_scattering": 5, "tunnelling_percent_of_conductivity": 5}, "structure": {"cell": {"a": 9.592, "b": 5.819, "c": 4.8}, "sites": [["Co", "4c", 0.2312, 0.25, 0.0508], ["P", "4c", 0.4079, 0.25, 0.6133], ["O", "4c", 0.066, 0.25, 0.8465], ["O", "4c", 0.3781, 0.25, 0.301], ["O", "8d", 0.161, 0.5434, 0.2651]], "relaxed_in": "r²SCAN+U (U = 2.3 eV on Co)", "starting_structure": "a calculated one from the Materials Project"}, "ground_state": {"method": "r²SCAN+U", "program": "dft", "energy_above_hull_meV_per_atom": 53, "magnetic_order": "antiferromagnetic", "kind_of_order_is_decided_in_this_method": false}, "notes_on_the_results": {"notes": ["The conductivity would be 6% higher without four-phonon scattering, and unchanged in the relaxation-time approximation.", "Our own correction for the longest sound waves, which phono3py's mesh samples poorly, gives 14% of the conductivity.", "Tunnelling isn't calculated again for the mean values without four-phonon scattering, with one isotope of each element and in grains, but is held at 0.34 W/(m K).", "By the fitted force constants, the lowest optical mode at Γ is 75 cm⁻¹, moving the atoms mostly along c, with 43% of its kinetic energy on O (29% on O3 and 13% on O2), 38% on Co and 19% on P; and the lowest mode of the waves that double the cell, at q = (1/2, 0, 0), is 52 cm⁻¹, moving the atoms mostly along c, with 41% of its kinetic energy on O (23% on O3 and 11% on O2), 38% on Co and 21% on P.", "A separate calculation of its harmonic spectrum, by frozen waves, found no imaginary mode at its own wavevectors.", "The remaining notes are on the crystal's structure and ground state.", "Another structure of this formula, one from the Materials Project in space group Cmcm, lies 38 meV per atom below the crystal."]}, "run_times": {"this_property": ["Drawing of randomly displaced supercells: 2 s on 4 vCPUs (AMD EPYC).", "r²SCAN+U single point, 62 runs (spin-polarised): from 48 s (72 atoms, 12 k-points) to 5.6 min (96 atoms, 6 k-points) on 16 vCPUs (AMD EPYC), summing to 1.9 h.", "PBEsol+U single point, 4 runs (24 atoms, spin-polarised): from 9 s (24 k-points, light settings) to 17 s (36 k-points) on 4 vCPUs (AMD EPYC), summing to 52 s.", "PBEsol+U single point (24 atoms, 144 k-points, spin-polarised): 19 s on 16 vCPUs (AMD EPYC).", "PBEsol+U search for the lowest filling of the orbitals, 2 runs (24 atoms, 12 k-points, spin-polarised, light settings): 11 to 31 s each on 4 vCPUs (AMD EPYC).", "PBEsol+U relaxation (24 atoms, 36 k-points, spin-polarised, 7 steps): 16 s on 16 vCPUs (AMD EPYC).", "PBEsol+U single point with band energies, 2 runs (24 atoms, 144 k-points, spin-polarised): 20 s (bands at 20 k-points) and 32 s (bands at 94 k-points) on 16 vCPUs (AMD EPYC).", "PBEsol+U DFPT permittivity and Born charges with their ground state (24 atoms, 80 k-points, 320-point k-mesh for the field's response in a reduced basis, spin-polarised): 6.7 min on 16 vCPUs (AMD EPYC).", "phono3py and FourPhonon, phonon Boltzmann transport with three-phonon scattering and randomly sampled four-phonon processes, after a fit of force constants to given forces (24 atoms, 315 three-phonon q-points): 6.2 min on 16 vCPUs (Intel Xeon).", "Together these used 35 vCPU-hours."]}}